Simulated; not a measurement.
{"film": "Ir", "face": "Ir(111)", "precursor": "Ir(C2H4)2(acac)", "co_reactants": ["N2H4"], "abbreviations": {"Hacac": "acetylacetone (enol), C5H8O2", "acac": "acetylacetonate, C5H7O2"}, "about": "A calculated cycle of thermal atomic layer deposition (ALD), in growth on one face of the film itself, so it says nothing of nucleation on another material. Its values are calculated, and use a measurement only where they say so. The precursor and the process may never have been tried, and volatility wasn't calculated. * marks an adsorbed species, (g) a gas and (s) a solid. Formulas show which atoms are joined, and no multiple bonds.", "caveat": "In rev-vdW-DF2's tests of this slab with Cl, CO and an adatom, a finer k-mesh than the energies' moved an energy of adsorption by up to 0.02 eV (1.0%), a wider cell (where the site was the same) by 0.05 eV (2.3%), and more held layers by 0.06 eV (2.9%), where the percentages are of those energies' mean size.", "series": ["Thermal ALD on Ir(111) with N2H4, in which the metal's precursor changes", "Thermal ALD on Ir(111) from Ir(C2H4)2(acac), in which the co-reactant changes", "Thermal ALD from Ir(C2H4)2(acac) and N2H4, in which the film or its face changes"], "conditions": "Ir(C2H4)2(acac) at 10 Pa for 2 s, then N2H4 at 100 Pa for 10 s, each followed by 5 s in vacuum.", "method": {"slab": "The slab was cut from the crystal at rev-vdW-DF2's lattice (a = 3.859 Å), and is 11.1 Å thick, with its lowest 67% of atoms held.", "dft": "Plane-wave PAW DFT in our DFT code. Each adsorbed fragment and each step was calculated alone on a slab about 11 to 14 Å wide. Learned potentials proposed poses and paths, and rev-vdW-DF2 gave the structures and the adsorbates' harmonic vibrations. r²SCAN+rVV10, optB88-vdW and RPBE are single points on those. optB88-vdW is close kin to rev-vdW-DF2, so their agreement shows little. RPBE has no dispersion, and can leave a molecule unbound on those structures, which acts as a false barrier to its landing, so its kinetics means little for bulky precursors.", "network": "The steps were listed by rule: the loss of each ligand, the scissions of small fragments, chosen transfers of H and of ligands, and the ways to volatile products. A step outside that list may be faster. A metal complex or silane that any of our cycles doses is taken only in the pose in which it lands, even where a step makes it on the face. Some have a form that is lower by 0.2 to about 2 eV, so such a step can be far too slow. A larger ligand breaks down only by the one or two routes that a rough search with the learned potential PET-MAD found easiest, and takes H in one order. That choice matters: for one Ru precursor, adding other cycles' carbon fragments cut the growth 7 to 600 times, and the precursor's own deposition thousands of times.", "rates": "Harmonic transition-state theory, on the adsorbates' own modes less a saddle's lowest, with those under 50 cm⁻¹ raised to that, and ideal gases with their full entropy. There's no tunnelling, and equivalent paths count once. Diffusion and a molecule's landing in its adsorbed state are assumed to have no barrier. An atom joins or leaves a solid, with no barrier, as a bare adatom. On a flat face a lone one usually lies well above the solid, so the last ligand may leave more easily at a real step or island. A metal atom can also do so with one of the face's O, as at a kink, and in a further run with one halogen. Either can give etching, which may or may not be real. Where DFT's layers of a compound film's own elements, or of Al or Zn, gather into islands, atoms also pass straight between those and the solids, which can speed etching as well as growth, though a step's values are a lone adatom's. Other atoms first have to leave theirs.", "simulation": "Our own mean-field rate equations, with 15 sites a nm² and nothing fitted to measurements, ran from the clean face for up to 100 cycles. Residues can go on building up for thousands, so even a growth that isn't marked as still changing may later fall, or stop. By-products never return, one with a metal, Si or B but no C or H leaves no faster than its vapour pressure in that functional allows (where it isn't also a reactant, and the calculated solids and 100 Pa of O2 can make it up; RPBE's is often many powers of ten above the others', and can give false etching), and the face keeps its structure. In a cycle, residues stay on top and block the face, and a solid that their chemical potentials favour is only noted. The precursor was also run by itself, on the steps that all its cycles on this face share, and once more with its metal's carbides, nitrides, oxides and phosphides free to grow and one atomic layer of the film within reach. Any carbon of its own can also become graphite, with no barrier, in a third such run, and in no other. In those three its own O, and its N except on a nitride, are crowded as its other fragments are. No other solid has a surface of its own, so the model can miss the growth of an oxide that ends a real window. The cycles ended sooner only where they repeated exactly, or were very slow to integrate. Any others are marked as still changing if their deposit varied by over 5% plus 0.005 atoms a nm² in the last 30, unless they swing. A swing's mean can depend on the time steps. Bare foreign adatoms that are under 1e-20 a site name no solid, unless the face also holds islands of them, or bare carbon chains.", "crowding": "A fragment's binding weakens as in DFT's layers of it, or of one with the same two or more atoms other than H, and steeply beyond the densest, which a small cell can make too sharp for a large ligand. Any other, and NH3, is raised by the layer's spreading pressure times its van der Waals footprint, and if it's volatile by at most its binding. Any attraction in DFT's layers is left out, unless single atoms gather into islands. A gas with a calculated vapour pressure counts as volatile above 1e-4 Pa, a sharp switch that can itself start or stop the growth. Only this cycle's own layers lend their curves, so another cycle on this face may crowd the same fragment differently. A molecule that may lie on top of the layer takes almost no room, so one that evaporates slowly can pile up past a layer. A metal complex's saddle is raised as its reactants are, and any other by the mean of its two sides. There are no hydrogen bonds between unlike species, so NH3 and H2O are hindered too much. In 5678 of our rev-vdW-DF2 calculations of a fragment or a saddle in a layer of another, made after this rule was chosen, the mean rise was 0.52 eV, and 0.80 eV by this rule, whose mean error was 0.50 eV (77% of the rises' mean size). 40% of those layers were of O, CO, Cl or F, and 75% on pure metals. A full layer can jam, since a step's products need their whole size in it, which can give a false lack of growth. Growth can be very sensitive to those sizes: making one residue 7% smaller cut one cycle's a hundredfold, and giving fragments that differ only in H their own sizes, in place of one, moved some onsets by over 200 K, in several functionals alike. The model also assumes that H crowds only H, that bare metal atoms crowd only each other, that a co-reactant's own O, N, halogen, Si, B, Al or Zn species crowd only each other (but for O beside a halide or oxide precursor), and that all the rest crowd each other. In DFT's layers those groups do crowd each other. The assumption stands in for a real layer's defects and for reactions on top of it, so the groups' amounts can add up to more than a real face holds. One further run has a single group. Where a layer was calculated in two cells, and its lone fragment binds more strongly in the wider one than in the narrower, that gain is left out, as is any smaller repulsion."}, "checks_against_measurements": ["This model missed our pass mark against published processes (70% of each outcome right, and temperatures within 50 K, better than guessing their median and 75% in order). So did an earlier version, whose cases guided its changes. It ran at its own doses, on flat faces, and is fitted to no case, but wasn't built blind to any. Growth counted, self-limited or not, at any temperature that the paper tried, unless one foreign solid stayed favoured. The figures are rev-vdW-DF2's. Its new cases are too few for a pass. Of 6 processes that grew the metal, it grew it in 3, but all of those are just old cases with one more dose. In 6 that grew an oxide or a nitride, it grew no metal, but nothing else either. For 7 precursors, its temperatures of decomposition were a mean 219 K from the published ones (42% of the absolute temperature; +162 K with its sign), or 120 K (23%; +40 K) if their carbon can become graphite, against 85 K for guessing their median. Many of the published ones are only upper bounds, and one is disputed. On the old cases, which are no test of the changes, it grew the metal in 19 of the 24 that did (RPBE in 4, and rev-vdW-DF2 in 2 if every adsorbate crowds every other), and wrongly in 3 of the 11 that didn't. It was off by 78 K (16%; +58 K) in 18 lowest reported temperatures of growth, against 47 K for guessing, and by 267 K (50%; +255 K) in 8 of decomposition, or 126 K (24%; +37 K) with graphite, against 86 K. Temperatures outside 50 to 650 °C count as those ends, and without graphite 9 of the 15 precursors didn't decompose below 650 °C. Most of the processes that grew the metal burn the ligands of Ru, Rh or Ir, and none confirms the model's growth from a chloride, or of a silicide or an aluminide.", "Against the tabulated enthalpies of 26 whole reactions of 12 precursors (halides, carbonyls and RuO₄), for each molecule of precursor, the mean absolute error was 1.57 eV (47% of the mean size) in rev-vdW-DF2, 1.59 (47%) in r²SCAN+rVV10, 1.94 (57%) in optB88-vdW and 1.76 (52%) in RPBE. Every one was too far uphill in every method, so the methods' spread doesn't show this error. VASP repeated three of them in all but RPBE, and was a further 0.05 to 0.36 eV uphill (2% to 13% of the error). In rev-vdW-DF2, 93 differences between them of over 0.3 eV (5.1 on average) were 15% off, and 95% had the right sign. So rev-vdW-DF2 missed our pass mark (0.5 eV and 15%). For 3 that burn two precursors' ligands, the mean absolute error was 5.53 eV (8.9% of the mean size) in rev-vdW-DF2, 4.46 (7.1%) in r²SCAN+rVV10, 5.67 (9.1%) in optB88-vdW and 4.88 (7.8%) in RPBE. So rev-vdW-DF2 missed our pass mark (the same).", "Against 15 barriers of small molecules on Ru, Rh, Ir and NiAl, derived from measurements (three are those of functionals that match molecular beams, one of them RPBE), the mean absolute error was 0.41 eV (46% of the mean size) in rev-vdW-DF2, 0.50 (55%) in r²SCAN+rVV10, 0.35 (39%) in optB88-vdW and 0.16 (18%) in RPBE. On average rev-vdW-DF2 put the 7 from the gas 0.56 eV (77%) too low, the 5 splittings on the surface 0.29 eV (31%) too low and the 3 recombinations 0.28 eV (22%) too high. In rev-vdW-DF2, 29 differences between them of over 0.2 eV (0.87 on average) were 58% off, and 86% had the right sign. So rev-vdW-DF2 missed our pass mark (0.2 eV and 25%, with differences under 50% off and 85% right in sign). RPBE met it. Trends between faces are barely tested. No measured case had a halogen, a precursor or a large ligand, or was on Mo or a silicide.", "Against 9 binding energies of H, O and small molecules on Ru, Rh and Ir, derived from measurements, the mean absolute error was 0.33 eV (29% of the mean size) in rev-vdW-DF2, 0.49 (43%) in r²SCAN+rVV10, 0.33 (29%) in optB88-vdW and 0.29 (25%) in RPBE. In rev-vdW-DF2, all of them were too strong. RPBE's error is mostly that of NH₃ and two alkanes, which it binds too weakly or not at all. In rev-vdW-DF2, 7 differences between them of over 0.2 eV (0.61 on average) were 25% off, and 100% had the right sign. So rev-vdW-DF2 missed our pass mark (0.2 eV and 25%, with differences under 50% off and 85% right in sign). Trends between faces are barely tested. No measured case had a halogen, a precursor or a large ligand, or was on Mo or a compound."], "this_network": {"fragments": 64, "steps": {"with a saddle": 99, "with no saddle on their lowest proposed path": 2, "with an estimated top": 3}, "layers": 18}, "how_steps_are_given": "Each functional's list is the reaction energy and the barrier (electronic, in eV), and log10 of the rate constant per second at 200, 300 and 400 °C. All are for the bare face, and count from reactants that lie apart, so crowding changes them. A rate is the constant times each reactant's coverage, and a landing's is for one site at its dose's pressure. The bonds and the prefactor are rev-vdW-DF2's, and the prefactor goes with the electronic barrier at 300 °C. The lists of fastest steps rank only scissions, chosen transfers and desorption, and not additions or most other reverse steps, which may be faster.", "cycle": {"simulation": "rev-vdW-DF2's at 375 °C", "outcome": "self-limited growth", "its last cycle's balance for each Ir atom, to two figures, without traces but with side reactions, which an endless supply of gas can make huge": "Ir(C2H4)2(acac)(g) + 58000 N2H4(g) → Ir(s) + 0.069 Hacac(g) + C2H4(g) + 0.22 C2H2(g) + 3200 NHNH(g) + 4.3 HCN(g) + 1.9 CO(g) + 100000 H2(g) + 52000 N2(g) + 6200 NH3(g)", "route": "One closed route along that cycle's net flows, for one unit of Ir. Others run beside it, so its net reaction needn't be the balance.", "net": {"reaction": "Ir(C2H4)2(acac)(g) + 3/2 N2H4(g) → Ir(s) + 2 C2H4(g) + 3 HCN(g) + 2 CO(g) + 5 H2(g)", "electronic energy, and free energy at 200, 300 and 400 °C with each gas at 1 bar, in eV": {"rev-vdW-DF2": [6.48, -1.55, -2.91, -4.27], "r²SCAN+rVV10": [7.43, -0.61, -1.96, -3.33], "optB88-vdW": [6.12, -1.92, -3.28, -4.64], "RPBE": [5.2, -2.84, -4.2, -5.56]}, "agreement": "The functionals agree on the sign at 300 °C, where they differ by up to 2.24 eV, or 73% of its mean size.", "by_other_methods": {"about": "Enthalpy at 298 K, partly from measurement. The gases and the solid's free atoms are in each method, in Gaussians, with rev-vdW-DF2's vibrations. The atoms condense by their elements' measured enthalpies of sublimation (CRC Handbook, 2000), and a compound forms from its elements in rev-vdW-DF2. It has no spin–orbit coupling, whose lowering of a heavy atom would put deposition further downhill. No rate or simulation uses it. Against the tabulated enthalpies of 12 reductions of gaseous halides and oxides by H₂, the mean absolute error was 0.46 eV (20% of the mean size) in ωB97M-V, 0.55 (23%) in ωB97M(2) and 0.35 (15%) in CCSD(T). So ωB97M-V missed our pass mark (0.5 eV and 15%). On the 26 reactions by which the slabs' methods were checked, the mean absolute error was 0.72 eV (21% of the mean size) in ωB97M-V, 0.85 (25%) in ωB97M(2) and 0.32 (9.4%) in CCSD(T). On the 3 that burn ligands, the mean absolute error was 1.68 eV (2.7% of the mean size) in ωB97M-V, 1.68 (2.7%) in ωB97M(2) and 0.32 (2.1%) in CCSD(T) (on the 1 that gave a value). No scored case had Rh or Ir.", "enthalpy_at_25_°C_eV": {"CCSD(T)": 3.93, "ωB97M-V": 4.39, "ωB97M(2)": 4.7}}}, "doses": [{"dose": "Ir(C2H4)2(acac)", "sum": "Ir(C2H4)2(acac)(g) → Ir(s) + 2 C2H4(g) + 2 CO(g) + 7/2 H2(g) + 3 C*", "steps": [{"step": "Ir(C2H4)2(acac)(g) → Ir(C2H4)2(acac)*", "rev-vdW-DF2": [-2.49, 0.0, 3.6, 3.6, 3.6], "r²SCAN+rVV10": [-3.06, 0.0, 3.6, 3.6, 3.6], "optB88-vdW": [-2.48, 0.0, 3.6, 3.6, 3.6], "RPBE": [0.33, 0.33, -7.3, -6.5, -6.0]}, {"step": "Ir(C2H4)2(acac)* → Ir(CH3C(O)CC(CH3)O)(C2H4)2* + H*", "rev-vdW-DF2": [-0.61, 0.67, 8.8, 9.7, 10.4], "r²SCAN+rVV10": [-0.7, 0.67, 8.8, 9.7, 10.4], "optB88-vdW": [-0.52, 0.78, 7.6, 8.8, 9.6], "RPBE": [-0.67, 0.61, 9.4, 10.3, 10.9], "bonds_at_the_saddle": "C–H 1.59 Å", "log10_prefactor": 15.6}, {"step": "Ir(CH3C(O)CC(CH3)O)(C2H4)2* → Ir(C2H4)2* + CH3C(O)CC(CH3)O*", "note": "Its lowest proposed path had no saddle. Any further barrier is the height of a pose on that path over the lowest one.", "rev-vdW-DF2": [-0.29, 0.11, 11.4, 11.6, 11.8], "r²SCAN+rVV10": [-0.39, 0.14, 11.2, 11.4, 11.6], "optB88-vdW": [-0.26, 0.06, 11.9, 12.0, 12.1], "RPBE": [-0.54, 0.1, 11.6, 11.7, 11.9], "log10_prefactor": 12.6}, {"step": "CH3C(O)CC(CH3)O* → CH3C(C)O* + CH3CO*", "rev-vdW-DF2": [-0.19, 0.73, 5.0, 6.3, 7.1], "r²SCAN+rVV10": [-0.17, 0.74, 4.9, 6.2, 7.1], "optB88-vdW": [-0.17, 0.83, 4.0, 5.4, 6.4], "RPBE": [-0.48, 0.88, 3.5, 5.0, 6.0], "bonds_at_the_saddle": "C–C 1.90 Å", "log10_prefactor": 12.7}, {"step": "Ir(C2H4)2* → Ir(C2H4)* + C2H4*", "rev-vdW-DF2": [-0.24, 0.26, 10.0, 10.4, 10.7], "r²SCAN+rVV10": [-0.21, 0.28, 9.7, 10.2, 10.5], "optB88-vdW": [-0.24, 0.27, 9.8, 10.3, 10.6], "RPBE": [-0.31, 0.32, 9.4, 9.9, 10.2], "bonds_at_the_saddle": "Ir–C 2.86 Å", "log10_prefactor": 12.7}, {"step": "CH3C(C)O* → CH3CO* + C*", "rev-vdW-DF2": [-0.16, 0.63, 5.1, 6.3, 7.0], "r²SCAN+rVV10": [-0.36, 0.52, 6.3, 7.2, 7.8], "optB88-vdW": [-0.11, 0.71, 4.3, 5.6, 6.5], "RPBE": [0.12, 0.95, 1.7, 3.4, 4.6], "bonds_at_the_saddle": "C–C 1.96 Å", "log10_prefactor": 11.8}, {"step": "Ir(C2H4)* → Ir* + C2H4*", "rev-vdW-DF2": [0.68, 1.09, 0.6, 2.5, 3.9], "r²SCAN+rVV10": [0.74, 1.11, 0.4, 2.4, 3.8], "optB88-vdW": [0.67, 1.12, 0.3, 2.3, 3.7], "RPBE": [1.04, 1.48, -3.6, -0.9, 1.0], "bonds_at_the_saddle": "Ir–C 2.36 Å", "log10_prefactor": 12.1}, {"step": "CH3CO* → CH2CO* + H*", "times": "2", "rev-vdW-DF2": [0.23, 0.95, 3.2, 4.7, 5.8], "r²SCAN+rVV10": [0.11, 0.88, 3.9, 5.4, 6.4], "optB88-vdW": [0.33, 1.08, 1.8, 3.5, 4.8], "RPBE": [0.49, 1.19, 0.6, 2.6, 4.0], "bonds_at_the_saddle": "C–H 1.48 Å", "log10_prefactor": 13.1}, {"step": "CH2CO* → CHCO* + H*", "times": "2", "rev-vdW-DF2": [-0.23, 0.38, 10.8, 11.3, 11.7], "r²SCAN+rVV10": [-0.17, 0.45, 10.1, 10.7, 11.2], "optB88-vdW": [-0.22, 0.42, 10.3, 10.9, 11.4], "RPBE": [-0.35, 0.26, 12.1, 12.4, 12.6], "bonds_at_the_saddle": "C–H 1.43 Å", "log10_prefactor": 14.7}, {"step": "CHCO* → CO* + CH*", "times": "2", "rev-vdW-DF2": [-1.31, 0.41, 9.4, 10.1, 10.6], "r²SCAN+rVV10": [-1.49, 0.37, 9.9, 10.5, 10.9], "optB88-vdW": [-1.3, 0.44, 9.2, 9.9, 10.4], "RPBE": [-1.37, 0.39, 9.6, 10.3, 10.8], "bonds_at_the_saddle": "C–C 1.66 Å", "log10_prefactor": 13.7}, {"step": "C2H4* → C2H4(g)", "times": "2", "rev-vdW-DF2": [1.39, 1.39, 2.7, 5.1, 6.8], "r²SCAN+rVV10": [1.6, 1.6, 0.4, 3.2, 5.2], "optB88-vdW": [1.35, 1.35, 3.1, 5.5, 7.1], "RPBE": [0.61, 0.61, 11.0, 12.0, 12.7], "log10_prefactor": 17.3}, {"step": "CO* → CO(g)", "times": "2", "rev-vdW-DF2": [2.18, 2.18, -6.5, -2.7, 0.0], "r²SCAN+rVV10": [2.43, 2.43, -9.2, -4.8, -1.8], "optB88-vdW": [2.13, 2.13, -6.0, -2.3, 0.4], "RPBE": [1.8, 1.8, -2.5, 0.7, 2.9], "log10_prefactor": 16.5}, {"step": "CH* → C* + H*", "times": "2", "rev-vdW-DF2": [0.47, 1.1, 2.6, 4.5, 5.8], "r²SCAN+rVV10": [0.37, 1.05, 3.2, 4.9, 6.2], "optB88-vdW": [0.5, 1.17, 1.9, 3.9, 5.3], "RPBE": [0.54, 1.17, 1.9, 3.9, 5.3], "bonds_at_the_saddle": "C–H 1.53 Å", "log10_prefactor": 14.2}, {"step": "2 H* → H2*", "times": "7/2", "rev-vdW-DF2": [0.96, 1.01, 4.0, 6.0, 7.3], "r²SCAN+rVV10": [1.18, 1.19, 2.2, 4.4, 6.0], "optB88-vdW": [0.88, 0.95, 4.7, 6.5, 7.8], "RPBE": [0.77, 0.93, 4.9, 6.7, 7.9], "bonds_at_the_saddle": "H–H 0.76 Å", "log10_prefactor": 14.9}, {"step": "H2* → H2(g)", "times": "7/2", "rev-vdW-DF2": [0.05, 0.05, 11.1, 11.0, 11.0], "r²SCAN+rVV10": [0.06, 0.06, 11.0, 10.9, 10.9], "optB88-vdW": [0.06, 0.06, 11.0, 10.9, 10.9], "RPBE": [-0.02, 0.0, 11.8, 11.6, 11.5], "log10_prefactor": 11.4}, {"step": "Ir* → Ir(s)", "reaction_energy_eV": {"rev-vdW-DF2": -1.83, "r²SCAN+rVV10": -1.93, "optB88-vdW": -1.73, "RPBE": -1.72}}]}, {"dose": "N2H4", "sum": "3/2 N2H4(g) + 3 C* → 3 HCN(g) + 3/2 H2(g)", "steps": [{"step": "N2H4(g) → N2H4*", "times": "3/2", "rev-vdW-DF2": [-1.73, 0.0, 5.2, 5.1, 5.1], "r²SCAN+rVV10": [-1.99, 0.0, 5.2, 5.1, 5.1], "optB88-vdW": [-1.65, 0.0, 5.2, 5.1, 5.1], "RPBE": [-0.74, 0.0, 5.2, 5.1, 5.1]}, {"step": "N2H4* → NH2NH* + H*", "times": "3/2", "rev-vdW-DF2": [-0.33, 0.69, 7.1, 8.1, 8.8], "r²SCAN+rVV10": [-0.4, 0.74, 6.6, 7.7, 8.4], "optB88-vdW": [-0.3, 0.71, 6.9, 7.9, 8.6], "RPBE": [-0.24, 0.72, 6.8, 7.8, 8.5], "bonds_at_the_saddle": "N–H 1.47 Å", "log10_prefactor": 14.1}, {"step": "NH2NH* → NH2* + NH*", "times": "3/2", "rev-vdW-DF2": [-1.06, 0.65, 7.7, 8.7, 9.5], "r²SCAN+rVV10": [-1.12, 0.77, 6.4, 7.7, 8.6], "optB88-vdW": [-1.07, 0.61, 8.1, 9.1, 9.8], "RPBE": [-1.03, 0.63, 7.9, 8.9, 9.7], "bonds_at_the_saddle": "N–N 2.04 Å", "log10_prefactor": 14.5}, {"step": "NH2* → NH* + H*", "times": "3/2", "rev-vdW-DF2": [-0.21, 1.04, 3.8, 5.5, 6.6], "r²SCAN+rVV10": [-0.25, 1.05, 3.7, 5.4, 6.6], "optB88-vdW": [-0.19, 1.1, 3.2, 5.0, 6.2], "RPBE": [-0.15, 1.13, 2.9, 4.7, 6.0], "bonds_at_the_saddle": "N–H 1.36 Å", "log10_prefactor": 14.6}, {"step": "NH* → H* + N*", "times": "3", "rev-vdW-DF2": [0.21, 1.19, 2.1, 4.1, 5.5], "r²SCAN+rVV10": [0.14, 1.21, 2.0, 4.0, 5.4], "optB88-vdW": [0.23, 1.24, 1.6, 3.7, 5.1], "RPBE": [0.23, 1.2, 2.1, 4.1, 5.5], "bonds_at_the_saddle": "N–H 1.41 Å", "log10_prefactor": 14.6}, {"step": "C* + N* → CN*", "times": "3", "rev-vdW-DF2": [0.52, 2.03, -7.8, -4.0, -1.4], "r²SCAN+rVV10": [0.6, 2.18, -9.3, -5.3, -2.5], "optB88-vdW": [0.37, 2.03, -7.7, -4.0, -1.4], "RPBE": [0.28, 1.96, -7.0, -3.4, -0.8], "bonds_at_the_saddle": "C–N 1.79 Å", "log10_prefactor": 13.8}, {"step": "CN* + H* → HCN*", "times": "3", "rev-vdW-DF2": [-0.1, 0.95, 2.7, 4.4, 5.6], "r²SCAN+rVV10": [0.01, 1.07, 1.4, 3.3, 4.7], "optB88-vdW": [-0.05, 1.04, 1.8, 3.6, 4.9], "RPBE": [-0.02, 1.02, 2.0, 3.8, 5.1], "bonds_at_the_saddle": "C–H 1.32 Å", "log10_prefactor": 12.8}, {"step": "HCN* → HCN(g)", "times": "3", "rev-vdW-DF2": [1.42, 1.42, 2.4, 5.0, 6.7], "r²SCAN+rVV10": [1.67, 1.67, -0.2, 2.8, 4.9], "optB88-vdW": [1.27, 1.27, 3.9, 6.2, 7.8], "RPBE": [0.67, 0.67, 10.3, 11.5, 12.3], "log10_prefactor": 17.4}, {"step": "2 H* → H2*", "times": "3/2", "values": "as above"}, {"step": "H2* → H2(g)", "times": "3/2", "values": "as above"}]}]}, "competing_reactions": {"fastest_steps_of_each_reactant_and_ligand": {"Ir(C2H4)2(acac)*": [{"step": "Ir(C2H4)2(acac)* + H* → Ir(C2H4)2* + Hacac*", "note": "Its top isn't a converged saddle, but is held where a learned potential's was.", "rev-vdW-DF2": [-0.41, 0.37, 10.7, 11.3, 11.7], "r²SCAN+rVV10": [-0.48, 0.55, 8.8, 9.7, 10.4], "optB88-vdW": [-0.3, 0.38, 10.6, 11.2, 11.6], "RPBE": [-0.61, 0.12, 13.0, 13.1, 13.1], "log10_prefactor": 14.6}, {"step": "Ir(C2H4)2(acac)* → Ir(CH3C(O)CC(CH3)O)(C2H4)2* + H*", "values": "as above"}, {"step": "Ir(C2H4)2(acac)* → Ir(C2H4)2* + acac*", "note": "Its top is the highest of several saddles.", "rev-vdW-DF2": [-0.51, 0.44, 8.9, 9.6, 10.2], "r²SCAN+rVV10": [-0.61, 0.47, 8.6, 9.4, 10.0], "optB88-vdW": [-0.42, 0.46, 8.7, 9.5, 10.1], "RPBE": [-0.75, 0.32, 10.2, 10.7, 11.1], "bonds_at_the_saddle": "Ir–O 2.61 Å", "log10_prefactor": 13.5}, {"step": "Ir(C2H4)2(acac)* → Ir(C2H4)2(acac)(g)", "rev-vdW-DF2": [2.49, 2.49, -6.1, -1.5, 1.6], "r²SCAN+rVV10": [3.06, 3.06, -12.2, -6.6, -2.6], "optB88-vdW": [2.48, 2.48, -6.0, -1.5, 1.7], "RPBE": [-0.33, 0.0, 13.0, 13.1, 13.1], "log10_prefactor": 20.3}], "N2H4*": [{"step": "acac* + N2H4* → Hacac* + NH2NH*", "rev-vdW-DF2": [-0.22, 0.17, 11.9, 12.0, 12.1], "r²SCAN+rVV10": [-0.28, 0.18, 11.8, 11.9, 12.0], "optB88-vdW": [-0.18, 0.16, 12.0, 12.0, 12.1], "RPBE": [-0.09, 0.39, 9.5, 10.0, 10.4], "bonds_at_the_saddle": "N–H 1.27 Å, O–H 1.28 Å", "log10_prefactor": 13.5}, {"step": "N2H4* → 2 NH2*", "rev-vdW-DF2": [-1.17, 0.23, 11.1, 11.4, 11.6], "r²SCAN+rVV10": [-1.27, 0.32, 10.1, 10.6, 10.9], "optB88-vdW": [-1.18, 0.18, 11.5, 11.8, 12.0], "RPBE": [-1.12, 0.2, 11.4, 11.6, 11.8], "bonds_at_the_saddle": "N–N 1.89 Å", "log10_prefactor": 13.4}, {"step": "N2H4* → NH2NH* + H*", "values": "as above"}, {"step": "N2H4* → N2H4(g)", "rev-vdW-DF2": [1.73, 1.73, -0.2, 2.8, 4.9], "r²SCAN+rVV10": [1.99, 1.99, -3.1, 0.4, 2.9], "optB88-vdW": [1.65, 1.65, 0.6, 3.5, 5.4], "RPBE": [0.74, 0.74, 10.3, 11.4, 12.2], "log10_prefactor": 18.0}], "C2H4*": [{"step": "C2H4* → CH2CH* + H*", "rev-vdW-DF2": [-0.17, 0.28, 10.9, 11.2, 11.4], "r²SCAN+rVV10": [-0.25, 0.2, 11.7, 11.8, 12.0], "optB88-vdW": [-0.08, 0.4, 9.6, 10.1, 10.5], "RPBE": [-0.06, 0.39, 9.7, 10.2, 10.6], "bonds_at_the_saddle": "C–H 1.48 Å", "log10_prefactor": 13.6}, {"step": "C2H4* → C2H4(g)", "values": "as above"}, {"step": "C2H4* → 2 CH2*", "rev-vdW-DF2": [0.34, 1.45, -1.7, 0.9, 2.8], "r²SCAN+rVV10": [0.27, 1.45, -1.7, 0.9, 2.8], "optB88-vdW": [0.41, 1.52, -2.4, 0.4, 2.3], "RPBE": [0.42, 1.54, -2.6, 0.2, 2.1], "bonds_at_the_saddle": "C–C 2.07 Å", "log10_prefactor": 13.7}], "acac*": [{"step": "acac* + N2H4* → Hacac* + NH2NH*", "values": "as above"}, {"step": "acac* → CH3C(O)CC(CH3)O* + H*", "rev-vdW-DF2": [-0.39, 0.5, 9.4, 10.2, 10.7], "r²SCAN+rVV10": [-0.48, 0.52, 9.2, 10.0, 10.5], "optB88-vdW": [-0.36, 0.51, 9.2, 10.0, 10.6], "RPBE": [-0.46, 0.32, 11.2, 11.7, 12.0], "bonds_at_the_saddle": "C–H 1.48 Å", "log10_prefactor": 14.5}, {"step": "acac* → CH3C(CH)O* + CH3CO*", "rev-vdW-DF2": [-0.71, 0.39, 9.1, 9.8, 10.3], "r²SCAN+rVV10": [-0.8, 0.41, 9.0, 9.7, 10.2], "optB88-vdW": [-0.7, 0.37, 9.3, 10.0, 10.4], "RPBE": [-0.94, 0.36, 9.5, 10.1, 10.6], "bonds_at_the_saddle": "C–C 2.10 Å", "log10_prefactor": 13.2}]}, "the_precursor_alone": {"about": "One dose and purge of the precursor on the clean face at 400 °C, in rev-vdW-DF2's simulation.", "gases_given_off_less_taken_up_per_nm2": {"H2(g)": 7.9, "CO(g)": 3.4, "Ir(C2H4)2(acac)(g)": -1.8, "C2H4(g)": 1.7, "C2H2(g)": 1.2, "Hacac(g)": 0.11, "CH2CO(g)": 0.0063}, "left_on_each_nm2": {"C*": 3.2, "CH*": 1.2, "C2*": 0.9, "CHC*": 0.27}, "one_of_its_routes": "Ir(C2H4)2(acac)(g) → Ir(s) + 2 C2H4(g) + 2 CO(g) + 5/2 H2(g) + 2 CH* + C*", "steps": [{"step": "Ir(C2H4)2(acac)(g) → Ir(C2H4)2(acac)*", "values": "as above"}, {"step": "Ir(C2H4)2(acac)* → Ir(CH3C(O)CC(CH3)O)(C2H4)2* + H*", "values": "as above"}, {"step": "Ir(CH3C(O)CC(CH3)O)(C2H4)2* → Ir(C2H4)2* + CH3C(O)CC(CH3)O*", "values": "as above"}, {"step": "CH3C(O)CC(CH3)O* → CH3C(C)O* + CH3CO*", "values": "as above"}, {"step": "Ir(C2H4)2* → Ir(C2H4)* + C2H4*", "values": "as above"}, {"step": "CH3C(C)O* → CH3CO* + C*", "values": "as above"}, {"step": "Ir(C2H4)* → Ir* + C2H4*", "values": "as above"}, {"step": "CH3CO* → CH2CO* + H*", "times": "2", "values": "as above"}, {"step": "CH2CO* → CHCO* + H*", "times": "2", "values": "as above"}, {"step": "CHCO* → CO* + CH*", "times": "2", "values": "as above"}, {"step": "C2H4* → C2H4(g)", "times": "2", "values": "as above"}, {"step": "CO* → CO(g)", "times": "2", "values": "as above"}, {"step": "2 H* → H2*", "times": "5/2", "values": "as above"}, {"step": "H2* → H2(g)", "times": "5/2", "values": "as above"}, {"step": "Ir* → Ir(s)", "values": "as above"}]}, "by_thermodynamics": {"about": "Each reactant's most favourable overall reaction by itself or with the film, whatever its rate, among the calculated solids and this network's gases, by rev-vdW-DF2's free energy at 300 °C.", "Ir(C2H4)2(acac)": {"reaction": "Ir(C2H4)2(acac)(g) → Ir(s) + 17/4 C(s) + CO2(g) + 15/4 CH4(g)", "electronic energy, and free energy at 200, 300 and 400 °C with each gas at 1 bar, in eV": {"rev-vdW-DF2": [-4.35, -6.82, -7.28, -7.73], "r²SCAN+rVV10": [-4.37, -6.84, -7.31, -7.76], "optB88-vdW": [-4.28, -6.75, -7.21, -7.66], "RPBE": [-4.21, -6.68, -7.14, -7.59]}, "agreement": "The functionals agree on the sign at 300 °C, where they differ by up to 0.17 eV, or 2% of its mean size."}, "N2H4": {"reaction": "N2H4(g) → 2 H2(g) + N2(g)", "electronic energy, and free energy at 200, 300 and 400 °C with each gas at 1 bar, in eV": {"rev-vdW-DF2": [-0.21, -1.88, -2.13, -2.38], "r²SCAN+rVV10": [-0.06, -1.73, -1.98, -2.23], "optB88-vdW": [-0.34, -2.0, -2.25, -2.51], "RPBE": [-0.4, -2.07, -2.32, -2.57]}, "agreement": "The functionals agree on the sign at 300 °C, where they differ by up to 0.34 eV, or 16% of its mean size."}}, "decomposition_in_the_gas": {"method": "Single points in Gaussian bases in our DFT code, on PBE0-D3(BJ) structures, for the single steps that a search with the learned potential OrbMol-v2 found likeliest. Saddles have transition-state theory's rates, and bonds that break without one a ceiling, from rejoining at every collision. The rates are for 10 Pa of the vapour in 100 Pa of N2, and are forward ones alone, so less is lost where the products rejoin. Surfaces, chains and routes of several steps aren't counted, and can be far faster. Against 5 measured rates of silanes' and aluminium alkyls' eliminations at high pressure, the rates were off by a mean factor of 18.1 in ωB97M-V, 19.8 in PBE0-D3(BJ) and 86.0 in r²SCAN-D4. As free-energy barriers, in ωB97M-V, 8 differences between them of over 0.2 eV (0.68 on average) were 29% off, and 100% had the right sign. So ωB97M-V missed our pass mark (tenfold, with differences under 50% off and 85% right in sign). No transition metal's rate was checked, nor the slowing at low pressure. These rates aren't in the simulation.", "Ir(C2H4)2(acac)": {"no_result": "It isn't given here."}, "N2H4": {"fastest_at_400_°C": "N2H4 → 2 NH2", "doubts": ["The total lacks N2H4 → NHNH + H2, which has no rate but may be faster."], "log10 of a ceiling on the calculated channels' forward rate per second at 200, 300 and 400 °C": {"ωB97M-V": [-16.7, -11.6, -8.0], "PBE0-D3(BJ)": [-16.1, -11.1, -7.6], "r²SCAN-D4": [-13.5, -9.0, -5.9], "ωB97M(2)": [-16.8, -11.7, -8.1], "CCSD(T)": [-15.6, -10.7, -7.3]}}}}, "simulated_growth": {"about": "Simulated every 25 °C. Growth is the metal's atoms a nm² in the last cycle, and counts from 0.15. It's unlimited, as in chemical vapour deposition, if it's over 30 or if a dose of the precursor by itself still deposits over a quarter as much after 200 to 1,900 s of it, on the shared steps, which lack any traps or routes that this cycle's add. That deposit may then still be changing, by tenfold or more. What one reactant deposits otherwise is named at about that share, and etching is a net loss of the metal. Such rates assume an endless supply of gas. Self-limited growth needn't be saturated, since the cycle may clear the residues that stop a reactant by itself. A window is where growth is self-limited, the metal's share of the deposit is within 9 at.% of the film's, the precursor doesn't go on depositing with its residues, and no foreign solid is named. One is named only if it's favoured at the end of every dose (in unlimited growth, of the precursor's), among the elements and the incomplete set of compounds, nearly all binary, that were calculated. The face also has to hold over one atom a nm² of each of its foreign elements, even if only in whole ligands, so a solid may be favoured within a window too. Of several, the one that gains most for each of its atoms is named, though another may be more stable. Wherever growth passed those tests as self-limited, up to five cycles were also run with the precursor's dose 100 times as long, and likewise with that of any co-reactant with Al or Zn. The precursor's part of a deposit is its metal, and that co-reactant's is all the rest. Unless that part was then under 4.5 atoms a nm², or under 7.5 times the usual growth, whole runs followed with the dose 10 and 100 times as long, and one that swings gives its mean. A rise from one length to the next is steep if each usual dose's length adds over 0.15 atoms a nm², and over a quarter of the usual growth. Growth doesn't count as self-limited where that part passes 45 atoms a nm² (80 for the precursor on a metal, with a co-reactant of Si or B, or with one of Al or Zn where the precursor alone deposits under 0.15) with or after a steep rise, even if it then levels off. Where the hundredfold dose gave under 45, but over 13.5 and over 22.5 times the usual growth, a dose 1,000 times as long was run too, which counts only if its own rise is steep. All those runs start from the clean face, which a longer dose can poison sooner, so a rise can be missed. The amounts are given up to 400 °C, and not for the further runs. All four functionals put every checked deposition from a halide, a carbonyl or RuO4 too far uphill, by about half of its enthalpy's mean size, so a lack of growth, or etching, may be false even where they agree.", "doubt": "The precursor's carbon has no sink in the model's main runs, so any that stays shuts the face, and limits the growth by assumption. A lack of deposition by the precursor alone, or a window's upper end, is therefore no sign that it's stable. In the other limit, if its carbon can also become graphite with no barrier, which may be too easy, the precursor alone first goes on depositing at 150 °C in rev-vdW-DF2. Only bare C atoms and chains become graphite, so any other fragments can jam the face, and delay that by over 100 K. Near or below the simulated amounts of NH*, DFT's layers rebuild the face or react, so their saturation is unsure, and a real face may go on reacting. Whether rev-vdW-DF2 has a window rests on which adsorbates are assumed to crowd each other.", "rev-vdW-DF2": {"outcomes": {"50 to 200 °C": "no growth of Ir, with solid C favoured", "225 to 300 °C": "self-limited growth, with solid C favoured", "325 to 650 °C": "self-limited growth"}, "°C": [100, 150, 200, 250, 300, 350, 400], "Ir in a cycle": [0.0089, 0.012, 0.096, 0.74, 1.9, 2.1, 2.3], "Ir from the precursor alone, with no sink for its carbon": [0.024, 0, 0, 0, 0.037, 0.18, 0.4], "Ir from the precursor alone, if its residues can form solids, and its carbon graphite, with no barrier": [0.028, 0.17, 2.0, 25, 220, 1400, 6400], "atoms a nm² in a cycle with longer doses of Ir(C2H4)2(acac)": {"375 °C": {"times as long": [1, 10, 100], "Ir": [2.1, 4.4, 23]}, "400 °C": {"times as long": [1, 10, 100], "Ir": [2.3, 5.7, 34]}}, "C left in broken ligands by its first dose": [9.4, 9.5, 10, 11, 9.8, 8.1, 6.7], "at_200_°C_where_the_cycles_give_no_growth": {"left_on_each_nm2": {"CH*": 8.0, "N*": 7.3, "CH3C*": 0.23, "CH2C*": 0.22}, "most_limiting_step": "C2H4* → C2H4(g), in the dose and purge of Ir(C2H4)2(acac). Its barrier on the bare face is 1.39 eV. Made ten times faster both ways, it raises the growth a few cycles later from 0.096 to 0.5, the most of 42 tried that pile up no residue. Over the last 20 of 200 more cycles the mean growth is 0.5 with that haste, and 0.096 without."}}, "r²SCAN+rVV10": {"outcomes": {"50 to 175 °C": "no growth of Ir, with solid C favoured", "200 to 325 °C": "self-limited growth, with solid C favoured", "350 to 400 °C": "self-limited growth"}, "°C": [100, 150, 200, 250, 300, 350, 400], "Ir in a cycle": [0.0054, 0.042, 0.21, 0.68, 1.1, 1.6, 2.1], "Ir from the precursor alone, with no sink for its carbon": [0.016, 0, 0, 0, 0.021, 0.11, 0.4], "Ir from the precursor alone, if its residues can form solids, and its carbon graphite, with no barrier": [0.017, 0.031, 0.45, 4.9, 44, 300, 1600], "atoms a nm² in a cycle with longer doses of Ir(C2H4)2(acac)": {"375 °C": {"times as long": [1, 10, 100], "Ir": [2.0, 3.5, 17]}, "400 °C": {"times as long": [1, 10, 100], "Ir": [2.1, 5.0, 31]}}, "C left in broken ligands by its first dose": [11, 11, 11, 9.8, 10, 9.6, 8.7], "at_175_°C_where_the_cycles_give_no_growth": {"left_on_each_nm2": {"CH*": 5.3, "N*": 4.9, "CO*": 2.1, "CH3C*": 1.6}}}, "optB88-vdW": {"outcomes": {"50 to 175 °C": "no growth of Ir, with solid C favoured", "200 to 300 °C": "self-limited growth, with solid C favoured", "325 to 350 °C": "self-limited growth", "375 to 650 °C": "unlimited growth, with solid C favoured"}, "°C": [100, 150, 200, 250, 300, 350, 400], "Ir in a cycle": [0.014, 0.0088, 0.17, 0.98, 2.4, 2.9, 4.0], "Ir from the precursor alone, with no sink for its carbon": [0.018, 0, 0, 0.006, 0.094, 0.7, 2.2], "Ir from the precursor alone, if its residues can form solids, and its carbon graphite, with no barrier": [0.018, 0.24, 2.7, 32, 280, 1700, 7500], "atoms a nm² in a cycle with longer doses of Ir(C2H4)2(acac)": {"350 °C": {"times as long": [1, 10, 100], "Ir": [2.9, 5.9, 35]}}, "still_changing_in_the_last_cycle": "100 °C", "C left in broken ligands by its first dose": [9.1, 9.1, 13, 14, 14, 10, 5.5], "at_175_°C_where_the_cycles_give_no_growth": {"left_on_each_nm2": {"N*": 7.4, "CH*": 4.1, "CH3C*": 2.8, "CH2C*": 0.73}, "most_limiting_step": "N2H4* → NH2NH* + H*, in the dose and purge of N2H4. Its barrier on the bare face is 0.71 eV. Made ten times faster both ways, it raises the growth a few cycles later from 0.048 to 0.1, the most of 38 tried that pile up no residue. Over the last 20 of 200 more cycles the mean growth is 0.11 with that haste, and 0.048 without."}}, "RPBE": {"outcomes": {"50 to 650 °C": "no growth of Ir"}, "°C": [100, 150, 200, 250, 300, 350, 400], "Ir in a cycle": [0, 0, 0, 0, 0, 0, 0], "Ir from the precursor alone, with no sink for its carbon": [0, 0, 0, 0, 0, 0, 0], "Ir from the precursor alone, if its residues can form solids, and its carbon graphite, with no barrier": [0, 0, 0, 0, 0, 0, 0], "C left in broken ligands by its first dose": [0, 0, 0, 0, 0, 0, 0], "at_400_°C_where_the_cycles_give_no_growth": {"left_on_each_nm2": {"N*": 3.9}, "most_limiting_step": "Ir(C2H4)2(acac)* → Ir(C2H4)2* + acac*, in the dose and purge of Ir(C2H4)2(acac). Its barrier on the bare face is 0.32 eV. Made ten times faster both ways, it raises the growth a few cycles later from 4.4e-07 to 2.7e-06, the most of 39 tried that pile up no residue. Over the last 20 of 200 more cycles the mean growth is 2.7e-06 with that haste, and 4.4e-07 without."}}, "rev-vdW-DF2, if every adsorbate crowds every other": {"50 to 75 °C": "no growth of Ir", "100 to 225 °C": "no growth of Ir, with solid C favoured", "250 to 300 °C": "no growth of Ir", "325 °C": "unlimited growth", "350 to 650 °C": "unlimited growth, with solid C favoured"}}, "one_simulated_cycle": {"about": "Cycle 3 of rev-vdW-DF2's simulation at 375 °C, on each nm². Only the largest amounts are given.", "doses": [{"dose": "Ir(C2H4)2(acac)", "gases_given_off_less_taken_up": {"H2(g)": 7.9, "CO(g)": 3.9, "HCN(g)": 2.7, "C2H4(g)": 2.2, "Ir(C2H4)2(acac)(g)": -2.1, "C2H2(g)": 0.47, "Hacac(g)": 0.14}, "left_after_its_purge": {"C*": 3.0, "N*": 2.1, "CH*": 2.1, "C2*": 0.39, "CHC*": 0.26}}, {"dose": "N2H4", "gases_given_off_less_taken_up": {"H2(g)": 220000, "N2H4(g)": -120000, "N2(g)": 110000, "NH3(g)": 13000, "NHNH(g)": 6800, "HCN(g)": 6.4}, "left_after_its_purge": {"N*": 4.8}}]}, "simulated_window_up_to_400_°C": {"rev-vdW-DF2": "325 to 400 °C", "r²SCAN+rVV10": "350 to 400 °C", "optB88-vdW": "325 to 350 °C", "RPBE": "none", "agreement": "The functionals disagree on whether there is one.", "rev-vdW-DF2, if every adsorbate crowds every other": "none", "what the precursor's own deposition leaves of each window if its carbon can also become graphite with no barrier": {"rev-vdW-DF2": "none", "r²SCAN+rVV10": "none", "optB88-vdW": "none"}, "caveat": "Within rev-vdW-DF2's window, a long dose of the precursor by itself favours solid C. It might go on decomposing on that solid, which the model can't show, so a real window may end far lower.", "solids_within_a_cycle": "At 375 °C rev-vdW-DF2 favours solid C after Ir(C2H4)2(acac), by 1.10 eV an atom. The model keeps such atoms on top, for another dose to remove, so a real film may be less pure, or that solid.", "self-limited growth, without the window's other conditions": {"rev-vdW-DF2": "225 to 400 °C", "r²SCAN+rVV10": "200 to 400 °C", "optB88-vdW": "200 to 350 °C", "RPBE": "none"}}}